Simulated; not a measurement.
{"formula": "NbBr2F2", "space_group": "Immm", "property": "spin–orbit splittings at the band edges", "method": {"name": "r²SCAN with spin–orbit coupling", "program": "dft", "known_error": "In our tests on 11 semiconductors with no atom heavier than tellurium, r²SCAN's split-off energies were typically 5% under the measured ones (in Carrier and Wei, arXiv:cond-mat/0403409), while its gaps are usually too narrow, and its spin splittings have had only one test against measurement (Sakano et al., arXiv:1205.3005)."}, "notes": ["The bands, and so the gap, were made self-consistent with spin–orbit coupling, with no atom moved.", "The crystal has an inversion, which with time reversal keeps every level twofold, so no band's spins are split.", "Coordinates of k are in the reciprocal axes of the conventional cell.", "The remaining notes are on the crystal's structure and ground state.", "The gap of a halide in r²SCAN+rVV10 is typically 25 to 35% too narrow, by our tests."], "caution": "The crystal's structure or ground state is in some doubt; see the notes after the results.", "values": {"r²SCAN_gap_without_the_coupling_eV": 1.98, "r²SCAN_gap_with_the_coupling_eV": 1.97, "valence_top_at": "near k = (0.01, 0.04, 0.52)", "conduction_bottom_at": "near k = (0.11, 0, 0)", "valence_spin_splitting_meV": 0, "valence_spin_splitting_coefficient_α_eV_Å": 0, "conduction_spin_splitting_meV": 0, "conduction_spin_splitting_coefficient_α_eV_Å": 0}, "structure": {"cell": {"a": 6.989, "b": 7.748, "c": 7.855}, "sites": [["Nb", "4e", 0.2148, 0, 0], ["Br", "4i", 0, 0, 0.2644], ["Br", "4j", 0.5, 0, 0.2254], ["F", "8n", 0.2254, 0.2418, 0]], "relaxed_in": "r²SCAN+rVV10", "starting_structure": "a guess, made by putting other elements into another crystal's structure, and relaxing or resizing it with learned potentials"}, "ground_state": {"method": "r²SCAN+rVV10", "program": "dft", "energy_above_hull_meV_per_atom": 0, "magnetic_order": "none"}, "notes_on_the_results": {"notes": ["Without the coupling, neither edge is a threefold level that lies clear of the other bands, so no split-off energy is given.", "The remaining notes are on the crystal's structure and ground state.", "Learned potentials relaxed some other structures of this formula and put them higher, and DFT didn't calculate them, so one may still be lower."]}, "run_times": {"this_property": ["r²SCAN single point, 2 runs (10 atoms): 10 s (45 k-points) and 15 s (192 k-points) on 4 vCPUs (Intel Xeon).", "r²SCAN single point with band energies, 2 runs (10 atoms, 45 k-points): 14 s (bands at 52 k-points) and 14 s (bands at 11 k-points) on 4 vCPUs (Intel Xeon).", "r²SCAN+SOC single point with band energies (10 atoms, 45 k-points, with a search for the band edges over many further k-points): 18 s on 16 vCPUs (Intel Xeon).", "Together these used 8.3 vCPU-minutes."]}}